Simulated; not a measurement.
{"formula": "AgAuGa2Se4", "space_group": "I-4", "property": "refractive index and optical absorption", "method": {"name": "r²SCAN+rVV10 by independent particles, moved to HSE06's gap, without excitons, local fields, phonons or spin–orbit coupling", "program": "dft", "known_error": "In our tests on 54 crystals with direct gaps over 1.2 eV, it missed the refractive index measured below the gap by 3% on average, while Abbe numbers were about a quarter too high, and absorption near the edge was often only half the measured."}, "notes": ["The onsets share the error of HSE06's gap. In our tests on 80 compounds of Cu or Ag, HSE06 missed the measured gap by 0.35 eV on average, and was usually too narrow.", "The remaining notes are on the crystal's structure and ground state.", "r²SCAN+rVV10 puts Cu's and Ag's filled d levels too high, so such a compound's gap is typically 0.6 to 1.1 eV too narrow, and can close."], "caution": "Some of these results are doubtful; see the notes after them.", "structure": {"cell": {"a": 5.934, "c": 11.039}, "sites": [["Ag", "2a", 0, 0, 0], ["Au", "2c", 0, 0.5, 0.25], ["Ga", "2b", 0, 0, 0.5], ["Ga", "2d", 0, 0.5, 0.75], ["Se", "8g", 0.2223, 0.2484, 0.6258]], "relaxed_in": "r²SCAN+rVV10", "starting_structure": "a calculated one from the Open Quantum Materials Database"}, "values": {"refractive_index_at_long_wavelengths": 2.96, "electronic_permittivity": 8.77, "refractive_index_at_589_nm": 3.17, "refractive_index_at_589_nm_by_polarisation": {"across c": 3.23, "along c": 3.05}, "birefringence_at_long_wavelengths": 0.02, "birefringence_at_589_nm": 0.178, "abbe_number": null, "onset_of_direct_absorption_at_1_per_μm_eV": 0.91, "onset_above_band_gap_eV": 0.07, "onset_of_direct_absorption_at_10_per_μm_eV": 2.32, "direct_absorption_at_589_nm_per_μm": 8.0, "efficiency_of_an_ideal_solar_cell_0.5_μm_thick_by_direct_absorption_percent": 24.9}, "ground_state": {"method": "r²SCAN+rVV10", "program": "dft", "energy_above_hull_meV_per_atom": 54, "magnetic_order": "none"}, "notes_on_the_results": {"notes": ["Every transition is moved up by 0.58 eV, which makes the least direct gap 0.83 eV, as in HSE06. That is also its band gap.", "The transition across r²SCAN+rVV10's least direct gap, at Γ, is allowed: its Kane energy 2|p|²/m is 2.44 eV, as a mean over polarisations (0.00 across c and 7.3 along c).", "Some polarisation reaches 1 per μm at 0.84 eV, and at 1.12 eV all of them do, a spread of 0.28 eV. By axis, it is first reached at 1.12 eV across c and 0.84 eV along c.", "Up to 8 eV, the mean ε₂, smoothed, has peaks of 7.9 at 3.0 eV, 7.0 at 4.2 eV, 8.3 at 5.4 eV and 8.7 at 6.4 eV.", "Light of 589 nm lies above the direct gap, so the index there is the real part of a complex one, which we haven't tested and which can change fast with the wavelength. The mean index rises by 0.2646 from 656 to 486 nm, for an Abbe number of 8.2, which doesn't count, since the crystal absorbs at or near those wavelengths.", "Sunlight (AM1.5G) offers 52.7 mA/cm² above the band gap of 0.83 eV, of which a film 500 nm thick on a mirror, with no reflection at its front, absorbs 49.5. With only the radiative loss of a perfect absorber with that gap, a film's efficiency would be 24.9%. That is as uncertain as the absorption near the edge.", "The shift exceeds the gap that it corrects, so the strength of the absorption near the edge is uncertain. If p, d or f levels of Au form a band edge, spin–orbit coupling mixes them, which can shrink the spread between polarisations.", "Spin–orbit coupling, which is left out, narrows the least direct gap by 0.06 eV, and may move the onsets by as much."]}, "run_times": {"this_property": ["HSE06 single point with band energies, 2 runs (8 atoms, 75 k-points): 37 s (bands at 2 k-points) and 38 s (bands at 3 k-points) on 16 vCPUs (AMD EPYC).", "HSE06 single point (8 atoms, 75 k-points): 44 s on 16 vCPUs (AMD EPYC).", "r²SCAN+rVV10 single point with independent-particle optics, 2 runs (8 atoms, 200 k-points): 48 s (1 k-point for the optics, 11 empty bands) and 12 min (37 empty bands) on 4 vCPUs (AMD EPYC).", "Together these used 82 vCPU-minutes."]}}